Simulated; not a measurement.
{"formula": "Ba2LaCu3O7", "space_group": "Pmmm", "property": "magnetic ground state among collinear orders", "method": {"name": "r²SCAN", "program": "dft", "known_error": "On oxides and halides that come out as metals without a U in our tests, it told rightly whether a magnet has a net moment or is an antiferromagnet in 25 of 44, and gave moments to 32 of 38 that have no magnetic order."}, "notes": ["The moments are spins alone, and a site's is that within a sphere whose radius is about 0.4 of its atom's shortest bond.", "A label such as Cu2 counts that element's sites, in the structure's order.", "Without a U, r²SCAN can turn an insulating oxide or halide with moments into a metal.", "r²SCAN can give a metal moments that are too large, or that the real one lacks, and can choose the wrong order."], "caution": "Some of these results are doubtful; see the notes after them.", "values": {"magnetic_order": "antiferromagnetic", "kind_of_order_is_decided_in_this_method": true, "net_moment_μB_per_formula_unit": 0.0, "site_moments_μB": {"Cu2": [0.43, -0.43]}, "list_of_orders": [{"order": "the ground state's order (spins opposed in all of the Cu2–Cu2 pairs at 3.69 Å, all at 3.88 Å and all at 3.92 Å)", "energy_meV_per_magnetic_atom": -25}, {"order": "spins opposed in none of the Cu2–Cu2 pairs at 3.69 Å, all at 3.88 Å and all at 3.92 Å", "energy_meV_per_magnetic_atom": -24}, {"order": "no moments", "energy_meV_per_magnetic_atom": 0}]}, "structure": {"cell": {"a": 3.887, "b": 3.913, "c": 11.781}, "sites": [["Ba", "2q", 0, 0, 0.3214], ["La", "1a", 0, 0, 0], ["Cu", "1h", 0.5, 0.5, 0.5], ["Cu", "2t", 0.5, 0.5, 0.1566], ["O", "1d", 0.5, 0, 0.5], ["O", "2r", 0, 0.5, 0.1346], ["O", "2s", 0.5, 0, 0.1338], ["O", "2t", 0.5, 0.5, 0.3436]], "relaxed_in": "r²SCAN", "starting_structure": "a calculated one from the Materials Project"}, "ground_state": {"method": "r²SCAN", "program": "dft", "energy_above_hull_meV_per_atom": 5}, "notes_on_the_results": {"notes": ["By their coarse meshes of k-points, the list's energies can be several meV off.", "Learned potentials relaxed some other structures of this formula and put them higher, and DFT didn't calculate them, so one may still be lower.", "Spins are opposed in all of the Cu2–Cu2 pairs at 3.69 Å and in all at 3.89 Å. The pairs that O bridges at over 140° are Cu–O–Cu at 3.89 Å (165°) and 3.91 Å (164°), all opposed.", "This is the lowest state found from ten collinear starts. The list's distances and energies, per magnetic atom, are from rougher runs with fewer k-points, on the structure relaxed from parallel spins. With the two compared states relaxed and with the full k-points, this state lies 28 meV per magnetic atom below the state without moments. The atoms that count as magnetic here are 2/3 of the Cu."]}}